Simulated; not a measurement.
{"formula": "Rb2VCl6", "space_group": "Immm", "property": "effective masses", "method": {"name": "r²SCAN+U+rVV10 without spin–orbit coupling or phonons, as the bare bands' conductivity masses, averaged over each edge's carriers at 300 K", "program": "The DFT code and BoltzTraP2 26.3.1"}, "notes": ["A carrier's mass is the harmonic mean over directions.", "The distance to the next band is the least at one k-point, among the states within 0.1 eV of the edge.", "A density-of-states mass is that of one band with both spins which would hold as many carriers.", "The moments are held in their order, which a real crystal may have lost at 300 K. Another order, even of nearly the same energy, can halve or double a heavy mass.", "These masses can depend strongly on the U, and with the same U two codes differed by a quarter in one of our tests. Real carriers in such a crystal may hop as small polarons, which are left out.", "Coordinates of k are in the reciprocal axes of the conventional cell.", "The remaining notes are on the crystal's structure and ground state.", "In our tests on five chlorides and bromides, the gap in r²SCAN with a U was up to 1.5 eV too narrow.", "r²SCAN+U+rVV10 can choose the wrong magnetic order, or give one to a crystal that really has none.", "A U can give moments to a compound with one d electron that really has none, as it does the metal SrVO₃, and VO₂, whose ions really pair.", "With a U, an order of the d orbitals can distort a crystal far more than it really does."], "caution": "Some of these results are doubtful; see the notes after them.", "values": {"electron_mass_mₑ": 2.5, "electron_masses_by_direction_mₑ": {"along a": 1.4, "along b": 2.7, "along c": 10}, "electron_density_of_states_mass_mₑ": 1.8, "effective_density_of_conduction_states_at_300_K_per_cm3": 5.9e+19, "conduction_bottom_at": "zone-boundary point k = (0, 0, 1)", "distance_to_the_next_conduction_band_of_its_spin_eV": 0.04, "distance_to_the_conduction_bottom_of_the_other_spin_eV": 0.82, "hole_mass_mₑ": 3.7, "hole_masses_by_direction_mₑ": {"along c": 2.9, "along a": 3.6, "along b": 5.3}, "hole_density_of_states_mass_mₑ": 2.3, "effective_density_of_valence_states_at_300_K_per_cm3": 8.7e+19, "valence_top_at": "zone-boundary point k = (0, 0, 1)", "distance_to_the_next_valence_band_of_its_spin_eV": 0.3, "distance_to_the_valence_top_of_the_other_spin_eV": 0.37}, "structure": {"cell": {"a": 6.854, "b": 6.891, "c": 9.958}, "sites": [["Rb", "4i", 0, 0, 0.2502], ["V", "2b", 0, 0.5, 0.5], ["Cl", "4j", 0.5, 0, 0.2346], ["Cl", "8n", 0.2629, 0.238, 0]], "relaxed_in": "r²SCAN+U+rVV10 (U = 1 eV on V)", "starting_structure": "a calculated one from the Materials Project"}, "ground_state": {"method": "r²SCAN+U+rVV10", "program": "dft", "energy_above_hull_meV_per_atom": 0, "magnetic_order": "ferromagnetic", "kind_of_order_is_decided_in_this_method": false}, "notes_on_the_results": {"notes": ["The gap of these bands, 0.93 eV, is well under HSE06's, 2.32, but HSE06 can overstate the gaps of such compounds, so either may be the nearer.", "The remaining notes are on the crystal's structure and ground state.", "The crystal's structure is within 0.1 Å of space group I4/mmm.", "The crystal's relaxation began in space group Fm-3m with 9 atoms in the primitive cell, and didn't keep that symmetry.", "The magnetic order is undecided, since the lowest states are too close to rank with confidence.", "The gap depends on the order: in r²SCAN+U+rVV10 and on the same k-points, another state, with opposed spins and no net moment, has a gap that is 0.26 eV wider."], "on_the_method": {"known_error": "We have no test on magnets or on bands as narrow as its holes', whose masses depend strongly on the functional and the U, and whose real carriers often hop as small polarons."}}, "run_times": {"this_property": ["r²SCAN+U+rVV10 single point with band energies, 5 runs (9 atoms, 6×6×6 k-mesh, spin-polarised): from 12 s (bands at 46 k-points) to 16 s (bands at 56 k-points) on 16 vCPUs, summing to 66 s.", "BoltzTraP2, band interpolation and Boltzmann transport (9 atoms, 9 bands, 299 irreducible k-points): 4 s on 4 vCPUs (AMD EPYC).", "Together these used 18 vCPU-minutes."]}}